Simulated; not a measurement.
{"formula": "C10H11BrN3O3Re", "space_group": "P-1", "property": "electric field gradients and quadrupole couplings", "method": {"name": "r²SCAN+rVV10", "program": "dft", "known_error": "In our tests on 74 crystals, 83 quadrupole couplings of various elements lay typically 10% from the measured ones, and within 25% four times in five, though small ones can be far off."}, "notes": ["The gradients are for atoms at rest. Vzz is the tensor's principal value of largest size. A coupling is the size of eQVzz/h, for the isotope's tabulated quadrupole moment Q (Stone, IAEA, INDC(NDS)-0833, 2021). A site's number counts its element's sites in the structure's order. The gradients are calculated with harder PAW data than usual, which can change the gradients at elements other than Re by about a tenth.", "Spin–orbit coupling is left out, which can move the gradients at and beside Re. In our tests it moved some heavy elements' by next to nothing, and Bi's in Bi₂Se₃ by over half.", "Our tests had no ²H, and no ¹⁴N in a molecule. Where water or a CH₃, NH₃ or NH₄ group turns, a measured coupling is an average, and can be far smaller.", "The remaining notes are on the crystal's structure and ground state.", "In a crystal of molecules, the gap in r²SCAN+rVV10 was typically 35 to 45% narrower than by G₀W₀ in our tests."], "caution": "Some of these results are doubtful; see the notes after them.", "structure": {"cell": {"a": 7.532, "b": 8.985, "c": 10.652, "alpha": 103.7, "beta": 110.49, "gamma": 100.04}, "sites": [["Re", "2i", 0.0291, 0.298, 0.1566], ["C", "2i", 0.0191, 0.2749, 0.5632], ["C", "2i", 0.0195, 0.2651, 0.9709], ["C", "2i", 0.1065, 0.3527, 0.4901], ["C", "2i", 0.1301, 0.8564, 0.5359], ["C", "2i", 0.1767, 0.6031, 0.8862], ["C", "2i", 0.2262, 0.9666, 0.8005], ["C", "2i", 0.2219, 0.501, 0.2206], ["C", "2i", 0.2802, 0.4941, 0.5509], ["C", "2i", 0.2746, 0.9697, 0.5136], ["C", "2i", 0.3723, 0.118, 0.8294], ["O", "2i", 0.0103, 0.2374, 0.8566], ["O", "2i", 0.3032, 0.5427, 0.912], ["O", "2i", 0.3363, 0.624, 0.2584], ["N", "2i", 0.0147, 0.2751, 0.3519], ["N", "2i", 0.1291, 0.856, 0.665], ["N", "2i", 0.176, 0.9266, 0.8939], ["H", "2i", 0.0574, 0.3125, 0.6754], ["H", "2i", 0.2431, 1.0094, 0.9932], ["H", "2i", 0.2655, 0.572, 0.4858], ["H", "2i", 0.2433, 0.9331, 0.4012], ["H", "2i", 0.2685, 0.0927, 0.5453], ["H", "2i", 0.3045, 0.5622, 0.6575], ["H", "2i", 0.3071, 0.1873, 0.7639], ["H", "2i", 0.4119, 0.4553, 0.5583], ["H", "2i", 0.4246, 0.9673, 0.5731], ["H", "2i", 0.4226, 0.1891, 0.9399], ["H", "2i", 0.4989, 0.0953, 0.8088], ["Br", "2i", 0.3189, 0.1586, 0.2277]], "relaxed_in": "r²SCAN+rVV10", "starting_structure": "a measured one from the Crystallography Open Database"}, "values": {"sites": {"Re": {"Vzz_1e21_V_per_m2": 20.2, "asymmetry": 0.88, "Vzz_axis": "towards a neighbouring C", "isotope": "187Re", "quadrupole_coupling_size_MHz": 946, "highest_NQR_line_MHz": 255}, "C1": {"Vzz_1e21_V_per_m2": 2.06, "asymmetry": 0.45}, "C2": {"Vzz_1e21_V_per_m2": -7.28, "asymmetry": 0.02}, "C3": {"Vzz_1e21_V_per_m2": 3.37, "asymmetry": 0.77}, "C4": {"Vzz_1e21_V_per_m2": -3.74, "asymmetry": 0.25}, "C5": {"Vzz_1e21_V_per_m2": -7.01, "asymmetry": 0.03}, "C6": {"Vzz_1e21_V_per_m2": -3.71, "asymmetry": 0.8}, "C7": {"Vzz_1e21_V_per_m2": -7.42, "asymmetry": 0.02}, "C8": {"Vzz_1e21_V_per_m2": 1.22, "asymmetry": 0.27}, "C9": {"Vzz_1e21_V_per_m2": 1.49, "asymmetry": 0.36}, "C10": {"Vzz_1e21_V_per_m2": 1.6, "asymmetry": 0.33}, "O1": {"Vzz_1e21_V_per_m2": -0.71, "asymmetry": 0.92, "isotope": "17O", "quadrupole_coupling_size_MHz": 0.438, "highest_NQR_line_MHz": 0.117}, "O2": {"Vzz_1e21_V_per_m2": 0.61, "asymmetry": 0.79, "isotope": "17O", "quadrupole_coupling_size_MHz": 0.377, "highest_NQR_line_MHz": 0.103}, "O3": {"Vzz_1e21_V_per_m2": -0.43, "asymmetry": 0.19, "isotope": "17O", "quadrupole_coupling_size_MHz": 0.264, "highest_NQR_line_MHz": 0.079}, "N1": {"Vzz_1e21_V_per_m2": 8.45, "asymmetry": 0.17, "isotope": "14N", "quadrupole_coupling_size_MHz": 4.18, "highest_NQR_line_MHz": 3.31}, "N2": {"Vzz_1e21_V_per_m2": -7.38, "asymmetry": 0.62, "isotope": "14N", "quadrupole_coupling_size_MHz": 3.65, "highest_NQR_line_MHz": 3.3}, "N3": {"Vzz_1e21_V_per_m2": -3.7, "asymmetry": 0.31, "isotope": "14N", "quadrupole_coupling_size_MHz": 1.83, "highest_NQR_line_MHz": 1.51}, "H1": {"Vzz_1e21_V_per_m2": 2.84, "asymmetry": 0.07, "isotope": "2H", "quadrupole_coupling_size_MHz": 0.196, "highest_NQR_line_MHz": 0.15}, "H2": {"Vzz_1e21_V_per_m2": 3.01, "asymmetry": 0.07, "isotope": "2H", "quadrupole_coupling_size_MHz": 0.208, "highest_NQR_line_MHz": 0.16}, "H3": {"Vzz_1e21_V_per_m2": 2.74, "asymmetry": 0.03, "isotope": "2H", "quadrupole_coupling_size_MHz": 0.189, "highest_NQR_line_MHz": 0.143}, "H4": {"Vzz_1e21_V_per_m2": 2.65, "asymmetry": 0.05, "isotope": "2H", "quadrupole_coupling_size_MHz": 0.183, "highest_NQR_line_MHz": 0.14}, "H5": {"Vzz_1e21_V_per_m2": 2.7, "asymmetry": 0.03, "isotope": "2H", "quadrupole_coupling_size_MHz": 0.187, "highest_NQR_line_MHz": 0.142}, "H6": {"Vzz_1e21_V_per_m2": 2.73, "asymmetry": 0.03, "isotope": "2H", "quadrupole_coupling_size_MHz": 0.189, "highest_NQR_line_MHz": 0.143}, "H7": {"Vzz_1e21_V_per_m2": 2.71, "asymmetry": 0.03, "isotope": "2H", "quadrupole_coupling_size_MHz": 0.188, "highest_NQR_line_MHz": 0.142}, "H8": {"Vzz_1e21_V_per_m2": 2.71, "asymmetry": 0.03, "isotope": "2H", "quadrupole_coupling_size_MHz": 0.187, "highest_NQR_line_MHz": 0.142}, "H9": {"Vzz_1e21_V_per_m2": 2.65, "asymmetry": 0.04, "isotope": "2H", "quadrupole_coupling_size_MHz": 0.183, "highest_NQR_line_MHz": 0.139}, "H10": {"Vzz_1e21_V_per_m2": 2.67, "asymmetry": 0.05, "isotope": "2H", "quadrupole_coupling_size_MHz": 0.185, "highest_NQR_line_MHz": 0.141}, "H11": {"Vzz_1e21_V_per_m2": 2.64, "asymmetry": 0.03, "isotope": "2H", "quadrupole_coupling_size_MHz": 0.182, "highest_NQR_line_MHz": 0.138}, "Br": {"Vzz_1e21_V_per_m2": 26.5, "asymmetry": 0.3, "isotope": "79Br", "quadrupole_coupling_size_MHz": 198, "highest_NQR_line_MHz": 100}}}, "ground_state": {"method": "r²SCAN+rVV10", "program": "dft", "energy_above_hull_meV_per_atom": 192, "magnetic_order": "none"}, "notes_on_the_results": {"notes": ["By Löwdin's projections, Re's d orbitals hold 5.84 electrons, and dxy + dx²−y² − (dxz + dyz)/2 − dz² is −0.02, with z along the axis of Vzz. These counts move charge from anions to cations, so they compare only between sites with like neighbours, and to about 0.03 electron. A positive imbalance makes Vzz more positive, but uneven p orbitals, which aren't counted, often outweigh it.", "Where the asymmetry is near 1, Vzz's sign and axis say little.", "The remaining notes are on the crystal's structure and ground state.", "Its volume ends 6% smaller than in the measured structure from which it began. The calculation leaves out thermal and zero-point expansion."]}, "run_times": {"this_property": ["r²SCAN+rVV10 single point with electric field gradients (58 atoms, 72 k-points, 800 eV cutoff): 3.1 min on 16 vCPUs (Intel Xeon).", "r²SCAN+rVV10 single point (58 atoms, 72 k-points): 55 s on 16 vCPUs (Intel Xeon).", "Together these used 65 vCPU-minutes."]}}